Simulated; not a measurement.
{"formula": "Cs4K3NaBr8", "space_group": "R-3m", "property": "band gap", "method": {"name": "HSE06, without phonons or spin–orbit coupling, but for the values that name the coupling", "program": "dft"}, "notes": ["Whether the gap is direct is left open, since the calculated cell is nearly 4 copies of a smaller one, whose bands it folds together.", "The change that spin–orbit coupling makes to the gap is from HSE06 made self-consistent with it."], "values": {"band_gap_eV": 5.41, "gap_type": null, "least_direct_gap_eV": null, "band_gap_with_spin_orbit_eV": 5.24}, "structure": {"cell": {"a": 9.511, "c": 24.071}, "sites": [["Cs", "3a", 0, 0, 0], ["Cs", "9e", 0.5, 0, 0], ["K", "9d", 0.5, 0, 0.5], ["Na", "3b", 0, 0, 0.5], ["Br", "6c", 0, 0, 0.2402], ["Br", "18h", 0.1607, 0.8393, 0.5713]], "relaxed_in": "r²SCAN+rVV10", "starting_structure": "a calculated one from the Alexandria database"}, "ground_state": {"method": "r²SCAN+rVV10", "program": "dft", "energy_above_hull_meV_per_atom": 45, "band_gap_eV": 4.75, "magnetic_order": "none"}, "notes_on_the_results": {"on_the_method": {"known_error": "In our tests on ten ionic halides to which it gave 4 to 6 eV, HSE06 was 1.1 to 2.6 eV narrower than the measured band gap."}}, "run_times": {"this_property": ["HSE06 single point (16 atoms, 2×2×2 k-mesh): 8 s on 16 vCPUs (AMD EPYC).", "r²SCAN+SOC single point with band energies (16 atoms, 2×2×2 k-mesh, with a search for the band edges over many further k-points): 7 s on 16 vCPUs (AMD EPYC).", "HSE06 single point with band energies (16 atoms, 9 k-points, bands at 3 k-points): 27 s on 16 vCPUs (AMD EPYC).", "HSE06+SOC single point (16 atoms, 9 k-points): 46 s on 16 vCPUs (Intel Xeon).", "r²SCAN single point, 2 runs (16 atoms): 10 s (16 k-points) and 22 s (4×4×4 k-mesh) on 4 vCPUs.", "r²SCAN single point with band energies (16 atoms, 16 k-points, bands at 26 k-points): 9 s on 16 vCPUs (Intel Xeon).", "r²SCAN single point with band energies (16 atoms, 16 k-points, bands at 3 k-points): 7 s on 4 vCPUs (AMD EPYC).", "Together these used 28 vCPU-minutes."]}}